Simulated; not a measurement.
{"formula": "Na2ZnB6O11", "space_group": "C2/c", "property": "large polarons", "method": {"name": "r²SCAN, by Fröhlich's model and Feynman's solution of it, from the band masses, the Born charges and the vibrations at Γ", "program": "dft", "known_error": "In our tests on six simple semiconductors and halides, the electrons' coupling lay within 20% of the value that follows from measurements in five (listed by Devreese, arXiv:cond-mat/0004497) and was half of it in CuCl (whose measured phonon we took from memory), and holes, edges of d or f bands and compounds of Pb, Bi or Po weren't tested."}, "notes": ["Masses are in electron masses, at the polar phonons' energy from each band edge, and α is the Fröhlich coupling. The model leaves out short-range forces, which can trap a carrier whatever its α.", "Here k is in the reciprocal vectors of the cell that is given.", "The remaining notes are on the crystal's structure and ground state.", "The gap in r²SCAN is typically 20 to 30% too narrow, by our tests."], "caution": "Some of these results are doubtful; see the notes after them.", "structure": {"cell": {"a": 10.679, "b": 7.397, "c": 11.443, "beta": 111.96}, "sites": [["Na", "8f", 0.1441, 0.0874, 0.0352], ["Zn", "4e", 0, 0.3663, 0.25], ["B", "8f", 0.0931, 0.2981, 0.5118], ["B", "8f", 0.1188, 0.2937, 0.7361], ["B", "8f", 0.2356, 0.476, 0.1517], ["O", "4e", 0, 0.6274, 0.25], ["O", "8f", 0.022, 0.2351, 0.3962], ["O", "8f", 0.084, 0.2078, 0.6131], ["O", "8f", 0.1772, 0.4493, 0.5315], ["O", "8f", 0.1863, 0.1711, 0.8413], ["O", "8f", 0.2095, 0.453, 0.7496]], "relaxed_in": "r²SCAN", "starting_structure": "a calculated one from the Materials Project"}, "values": {"electron_frohlich_coupling": 3.78, "electron_polaron_binding_meV": 200, "electron_polaron_mass_m_e": 1.5, "hole_frohlich_coupling": 18.0, "hole_polaron_binding_meV": null, "hole_polaron_mass_m_e": null, "mean_longitudinal_polar_phonon_meV": 50}, "ground_state": {"method": "r²SCAN", "program": "dft", "energy_above_hull_meV_per_atom": 8, "magnetic_order": "none"}, "notes_on_the_results": {"notes": ["ε∞ is 2.49 and ε₀ is 6.67, and 1/ε∞ − 1/ε₀, as a mean over directions, is 0.248. The longitudinal polar modes that screen most lie between 6 and 185 meV. One mean stands for them only roughly.", "Electrons, at Γ: the conductivity mass is 0.62, and α uses ⟨√m⟩² = 0.62. Summed over the polar modes, α is 3.78, and with a mean phonon of 50 meV the length √(ħ/2mω) is 11.1 Å. The polaron is bound by 200 meV, and its mass is 1.5.", "Holes, at the zone-boundary point k = (0.5, 0.5, −0.5): the conductivity mass is 7.5, and α uses ⟨√m⟩² = 13. Summed over the polar modes, α is 18.01, and with a mean phonon of 48 meV the length √(ħ/2mω) is 2.5 Å. The polaron is bound by 1790 meV, and its mass is 33000. With the band's anisotropy, the coupling is taken to add to the polaron's mass as α = 22.22 would in a round band. By direction and band, the masses run from about 3.6 to 93 or more, so one mass stands for them only roughly. The polaron's binding and mass count as no value, since so strongly coupled a carrier may well trap itself and hop, which a large polaron's model doesn't describe.", "The remaining notes are on the crystal's structure and ground state.", "The crystal's relaxation began in space group Cc with 40 atoms in the primitive cell, and ended within 0.03 Å of the higher symmetry of space group C2/c."]}, "run_times": {"this_property": ["r²SCAN DFPT Γ-point phonons, permittivity and Born charges with their ground state (40 atoms, 30 k-points, further k-points of its own for the field's response): 97 s on 16 vCPUs (AMD EPYC).", "r²SCAN single point with band energies, 2 runs (40 atoms, 30 k-points): 22 s (bands at 105 k-points) and 2.8 min (bands at 189 k-points) on 16 vCPUs.", "Together these used 77 vCPU-minutes."]}}